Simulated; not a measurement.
{"formula": "LiCuO2", "space_group": "C2/m", "property": "band gap", "method": {"name": "HSE06, without phonons or spin–orbit coupling, but for the values that name the coupling", "program": "dft", "known_error": "In our one test on a compound with trivalent Cu, Ag or Au, the mixed-valent AgO, HSE06's gap was a few tenths of an eV narrower than the measured one, though it often overstates other metals' gaps between d levels."}, "notes": ["If this gap lies between the filled and the empty d levels of Cu, HSE06 may overstate it, since in pyrite it sets such levels over 1 eV farther apart than GW does (Zhang and Jiang, 2021, Front. Chem. 9, 747972).", "HSE06's band edges were sought on its k-mesh, at points where the ground state's bands lie at or near their edges, and where its own levels pointed to a narrower gap. So a place that symmetry doesn't fix is usually taken from those bands, and is only rough.", "Coordinates of k are in the reciprocal axes of the conventional cell.", "The remaining notes are on the crystal's structure and ground state.", "A real form can lie above another if it is made at high pressure or temperature. DFT can also misrank two forms, as r²SCAN puts rutile above anatase, and hcp Co above bcc."], "structure": {"cell": {"a": 5.722, "b": 2.693, "c": 5.53, "beta": 119.25}, "sites": [["Li", "2a", 0, 0, 0], ["Cu", "2c", 0, 0, 0.5], ["O", "4i", 0.4238, 0, 0.2493]], "relaxed_in": "r²SCAN", "starting_structure": "a calculated one from the Materials Project"}, "values": {"band_gap_eV": 2.32, "gap_type": "indirect", "valence_top_at": "near k = (0.05, 0, −0.26)", "conduction_bottom_at": "near k = (0, 0.3, 0.5)", "least_direct_gap_eV": 2.81, "least_direct_gap_at": "near k = (0, 0.33, 0.5)", "band_gap_with_spin_orbit_eV": 2.32}, "ground_state": {"method": "r²SCAN", "program": "dft", "energy_above_hull_meV_per_atom": 26, "band_gap_eV": 0.74, "magnetic_order": "none"}, "notes_on_the_results": {"notes": ["Spin–orbit coupling doesn't change the gap in r²SCAN on this structure, and so is taken not to change HSE06's.", "In hindsight, the test on AgO probably shows no error of HSE06's.", "The remaining notes are on the crystal's structure and ground state.", "The crystal lies 26 meV per atom above another structure of this formula, one from OQMD in space group P2_1/c."]}, "run_times": {"this_property": ["HSE06 single point with band energies (4 atoms, 450 k-points, bands at 10 k-points): 15 s on 16 vCPUs (AMD EPYC).", "r²SCAN+SOC single point with band energies (4 atoms, 400 k-points, with a search for the band edges over many further k-points): 13 s on 4 vCPUs (AMD EPYC).", "Together these used 4.9 vCPU-minutes.", "Of these, the runs added for a study of the band edges with spin–orbit coupling (methods run: r²SCAN+SOC) used 52 vCPU-seconds.", "A calculation may also rest on runs that weren't added for it."]}}